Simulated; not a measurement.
{"material": "amorphous Si₈₉P₁₁ oxide", "family": "silicate glasses and oxynitrides", "design": {"base": "Si", "second": "P", "second_percent": 11, "third": null, "third_percent": 0, "fourth": null, "fourth_percent": 0, "nitrogen": 0}, "nominal_atomic_percent": {"O": 67.27, "P": 3.6, "Si": 29.13}, "method": "The learned potential PET-MAD-S 1.6 cooled 6 melts of about 100 atoms (starting temperature 4300 to 4400 K) at 95 to 98 K/ps, with its pressure corrected to DFT's, to 45% of their starting temperature, and then to 300 K in a few ps. r²SCAN+rVV10 then relaxed each glass's atoms and volume at 0 K. Springs kept the hot anions from pairing. So fast a quench leaves more disorder than a real glass has, and the composition may really crystallise or unmix. VASP then calculated the cells in r²SCAN+rVV10 at one k-point, without spin. A cell counts as relaxed if no force is over 0.15 eV/Å. A learned potential proposes how the ions follow a strain or a field, and directions in which it slides are pinned. That can leave one cell's modulus a fifth too high. The moduli are Voigt's averages, an upper bound. Neighbours are counted within 1.32 times the cation's usual distance to its three nearest anions, and their means are over the cations. The mean bond length averages each kind of bond's median. The formation energy is from the elements' crystals and molecules, whose runs had their own cutoff and k-meshes, with no correction. The electrons' responses are plain r²SCAN's. The spectrum is of independent electrons on a finer mesh, with the empty bands raised by HSE06's shift. Tauc's line is fitted where α is 30,000 to 200,000 per cm, and no gap is given where it ends well below the cells' lowest transitions. The index is at 633 nm, from ε∞ in a finite field, with that spectrum's dispersion.", "check_against_measurements": {"summary": "Against measurements on dense films and bulk glasses of oxides and oxynitrides, this method's mean error, and its root-mean-square error in a change, were: density 1% low and 5% (45 cases); Young's modulus 18% low and 21% (29 cases); index 1% high and 3% (34 cases); dielectric constant κ 3% low and 37% (76 cases); Tauc gap 13% low and 23% (31 cases, and 1 with no value). Over amorphous materials of all sorts, they were 1% high and 2% for 50 bond lengths, and 1% high and 13% for 53 coordination numbers. No formation energy or thermal conductivity was compared.", "properties": {"density": {"bar": "met", "least_change_taken_as_resolved": "12%"}, "Young's modulus": {"bar": "missed, with an error in a change of 21% (23% among films), against a bar of 11% and 64% for predicting no change", "least_change_taken_as_resolved": "26%"}, "refractive index": {"bar": "missed, with an error in a change of 4.1% among films, against a bar of 3.5% and 19% for predicting no change", "least_change_taken_as_resolved": "7%"}, "dielectric constant κ": {"bar": "missed, with an error in a change of 37% (45% among films), against a bar of 15% and 90% for predicting no change", "least_change_taken_as_resolved": "57%"}, "Tauc gap": {"bar": "missed, with an error in a change of 23%, against a bar of 9% and 39% for predicting no change", "least_change_taken_as_resolved": "26%"}, "mean bond length": {"bar": "missed, with an error in a change of 2.7% among films, against a bar of 2% and 22% for predicting no change", "least_change_taken_as_resolved": "4%"}, "mean coordination number": {"bar": "missed, with an error in a change of 13% (15% among films), against a bar of 10% and 69% for predicting no change", "least_change_taken_as_resolved": "17%"}}}, "density_g_per_cm3": {"mean": 2.312, "standard_error": 0.045, "cells": 6}, "youngs_modulus_gpa": {"mean": 68.267, "standard_error": 4.368, "cells": 6}, "refractive_index": {"mean": 1.491, "standard_error": 0.01, "cells": 4}, "static_dielectric_constant": {"mean": 4.091, "standard_error": 0.14, "cells": 4}, "tauc_gap_ev": {"mean": 7.935, "standard_error": 0.182, "cells": 4}, "mean_coordination": {"mean": 4.01, "standard_error": 0.013, "cells": 6}, "mean_bond_length_angstrom": {"mean": 1.612, "standard_error": 0.001, "cells": 6}, "formation_energy_ev_per_atom": {"mean": -2.882, "standard_error": 0.009, "cells": 6}, "reuss_lower_bound_on_youngs_modulus_gpa": 61.348, "neighbours": {"O": {"P": {"number": 0.215, "median_distance_angstrom": 1.558}, "Si": {"number": 1.736, "median_distance_angstrom": 1.619}}, "P": {"O": {"number": 3.955, "median_distance_angstrom": 1.558}}, "Si": {"O": {"number": 4.017, "median_distance_angstrom": 1.619}}}, "spectrum": {"note": "Near and below the gap it includes the defect states that so fast a quench leaves.", "photon_energy_ev": [6.9, 7.4, 7.9, 8.4, 8.9, 9.4, 9.9, 10.4, 10.9], "epsilon_2": [0.008, 0.019, 0.047, 0.095, 0.186, 0.364, 0.723, 1.014, 1.472]}, "notes_on_the_results": {"remarks": ["HSE06's highest filled and lowest empty levels at Γ, which may be a defect's, lie 6.22, 6.08, 6.82, 7.01 eV apart in the cells. It puts the six levels on each side of the gap 1.18 eV further apart, on average, than r²SCAN does.", "Tauc's line is fitted to the cells' mean r²SCAN spectrum of independent electrons, raised by that much, where α is 30,000 to 200,000 cm⁻¹. α first reaches 10,000 cm⁻¹ at 7.90 eV and 100,000 cm⁻¹ at 9.45 eV.", "The cells' own indices are 1.507, 1.462, 1.497, 1.496, and those cells' mean density is 2.361 g/cm³."]}, "run_times": ["melt and quench on the learned potential PET-MAD-S 1.6 (with VASP's single points, to correct its pressure), 6 runs (97 to 101 atoms): 4,545 to 5,515 s each on 4 vCPUs (AMD EPYC).", "r²SCAN+rVV10 relaxation in VASP, 6 runs (97 to 101 atoms): 216 to 509 s each on 16 vCPUs (AMD EPYC, Intel Xeon).", "r²SCAN response to a field in VASP, 4 runs (97 to 101 atoms): 629 to 1,829 s each on 16 vCPUs (AMD EPYC, Intel Xeon).", "r²SCAN response to a field in VASP (again, by damped steps, as the Born charges had missed their sum rule), 3 runs (97 to 101 atoms): 1,361 to 2,145 s each on 16 vCPUs (AMD EPYC).", "r²SCAN+rVV10 force constants in VASP, 4 runs (97 to 101 atoms): 433 to 682 s each on 16 vCPUs (AMD EPYC).", "r²SCAN+rVV10 elastic constants in VASP, 6 runs (97 to 101 atoms): 547 to 1,135 s each on 16 vCPUs (AMD EPYC, Intel Xeon).", "HSE06 levels in VASP, 4 runs (97 to 101 atoms): 145 to 204 s each on 16 vCPUs (AMD EPYC).", "r²SCAN optical spectrum in VASP, 4 runs (97 to 101 atoms): 343 to 738 s each on 16 vCPUs (AMD EPYC, Intel Xeon)."]}